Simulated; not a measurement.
{"formula": "Cs2Ag2ZrS4", "space_group": "P4_2/mcm", "property": "spin–orbit splittings at the band edges", "method": {"name": "r²SCAN with spin–orbit coupling", "program": "dft", "known_error": "In our tests on 11 semiconductors with no atom heavier than tellurium, r²SCAN's split-off energies were typically 5% under the measured ones (in Carrier and Wei, arXiv:cond-mat/0403409), while its gaps are usually too narrow, and its spin splittings have had only one test against measurement (Sakano et al., arXiv:1205.3005)."}, "notes": ["The bands, and so the gap, were made self-consistent with spin–orbit coupling, with no atom moved.", "The crystal has an inversion, which with time reversal keeps every level twofold, so no band's spins are split.", "The remaining notes are on the crystal's structure and ground state.", "r²SCAN+rVV10 puts Cu's and Ag's filled d levels too high, so such a compound's gap is typically 0.6 to 1.1 eV too narrow, and can close."], "structure": {"cell": {"a": 6.102, "c": 13.761}, "sites": [["Cs", "4i", 0.2705, 0.2705, 0], ["Ag", "4e", 0, 0.5, 0.25], ["Zr", "2b", 0, 0, 0.25], ["S", "8o", 0.2279, 0.2279, 0.3528]], "relaxed_in": "r²SCAN+rVV10", "starting_structure": "a guess, made by putting other elements into another crystal's structure, and relaxing or resizing it with learned potentials"}, "values": {"r²SCAN_gap_without_the_coupling_eV": 2.52, "r²SCAN_gap_with_the_coupling_eV": 2.51, "valence_top_at": "M", "conduction_bottom_at": "Γ", "valence_spin_splitting_meV": 0, "valence_spin_splitting_coefficient_α_eV_Å": 0, "conduction_spin_splitting_meV": 0, "conduction_spin_splitting_coefficient_α_eV_Å": 0}, "ground_state": {"method": "r²SCAN+rVV10", "program": "dft", "energy_above_hull_meV_per_atom": 1, "magnetic_order": "none"}, "notes_on_the_results": {"notes": ["Without the coupling, neither edge is a threefold level that lies clear of the other bands, so no split-off energy is given."]}, "run_times": {"this_property": ["r²SCAN single point, 2 runs (18 atoms): 13 s (16 k-points) and 28 s (72 k-points) on 4 vCPUs (Intel Xeon).", "r²SCAN single point with band energies (18 atoms, 16 k-points, bands at 30 k-points): 12 s on 16 vCPUs (Intel Xeon).", "r²SCAN single point with band energies, 2 runs (18 atoms, 16 k-points): 14 s (bands at 13 k-points) and 17 s (bands at 6 k-points) on 4 vCPUs (Intel Xeon).", "r²SCAN+SOC single point with band energies (18 atoms, 16 k-points, with a search for the band edges over many further k-points): 22 s on 16 vCPUs (Intel Xeon).", "Together these used 14 vCPU-minutes."]}}